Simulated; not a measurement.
{"formula": "Ba2AlCr2F11", "space_group": "P3_2", "property": "magnetic ground state among collinear orders", "method": {"name": "r²SCAN+U (U = 1 eV on Cr)", "program": "dft", "known_error": "On oxides and halides with a U in our tests, it told rightly whether a magnet has a net moment or is an antiferromagnet in 158 of 184, missed measured ordered moments by 0.3 μB on average, and gave an order to 10 of 11 that really have none. Its competing phases and elements may have used any of our builds. Put on one zero, their energies agreed within 0.13 meV per atom in nine of ten, but about one magnetic run in fifty ended in another state."}, "notes": ["The moments are spins alone, and a site's is that within a sphere whose radius is about 0.4 of its atom's shortest bond.", "A label such as Cr1 counts that element's sites, in the structure's order.", "In our tests on five chlorides and bromides, the gap in r²SCAN with a U was up to 1.5 eV too narrow. We have tested no fluoride, whose gap may be several eV too narrow."], "caution": "Some of these results are doubtful; see the notes after them.", "values": {"magnetic_order": "ferrimagnetic", "kind_of_order_is_decided_in_this_method": true, "net_moment_μB_per_formula_unit": 0.0, "site_moments_μB": {"Cr1": 3.07, "Cr2": -3.04}, "list_of_orders": [{"order": "the ground state's order (spins opposed in all of the Cr1–Cr2 pairs at 3.27 Å, all at 3.38 Å and all at 5.72 Å)", "energy_meV_per_magnetic_atom": -7.8}, {"order": "spins opposed in 2/3 of the Cr1–Cr2 pairs at 3.27 Å, all at 3.38 Å and 1/3 at 5.72 Å", "energy_meV_per_magnetic_atom": -7.2}, {"order": "spins opposed in 1/3 of the Cr1–Cr2 pairs at 3.27 Å, all at 3.38 Å and all at 5.72 Å", "energy_meV_per_magnetic_atom": -6.5}, {"order": "spins opposed in none of the Cr1–Cr2 pairs at 3.27 Å, all at 3.38 Å and 1/3 at 5.72 Å", "energy_meV_per_magnetic_atom": -5.9}, {"order": "parallel spins", "energy_meV_per_magnetic_atom": 0}]}, "structure": {"cell": {"a": 7.38, "c": 14.278}, "sites": [["Ba", "3a", 0.0111, 0.1457, 0], ["Ba", "3a", 0.1573, 0.5071, 0.5338], ["Al", "3a", 0.4948, 0.1759, 0.1281], ["Cr", "3a", 0.0282, 0.6908, 0.1073], ["Cr", "3a", 0.4298, 0.1146, 0.6058], ["F", "3a", 0.0189, 0.6113, 0.2415], ["F", "3a", 0.0761, 0.4299, 0.8513], ["F", "3a", 0.1419, 0.0453, 0.8159], ["F", "3a", 0.1605, 0.3673, 0.3128], ["F", "3a", 0.1715, 0.5376, 0.0713], ["F", "3a", 0.2551, 0.2419, 0.6397], ["F", "3a", 0.2853, 0.2288, 0.1572], ["F", "3a", 0.3658, 0.0643, 0.0203], ["F", "3a", 0.4259, 0.2861, 0.4419], ["F", "3a", 0.556, 0.1952, 0.754], ["F", "3a", 0.6019, 0.2788, 0.245]], "relaxed_in": "r²SCAN+U (U = 1 eV on Cr)", "starting_structure": "a calculated one from the Materials Project"}, "ground_state": {"method": "r²SCAN+U", "program": "dft", "energy_above_hull_meV_per_atom": 31}, "notes_on_the_results": {"notes": ["By their coarse meshes of k-points, the list's energies can be several meV off.", "The lowest calculated mixture of competing phases rests on the fitted energy of Cr, with which that metal's compounds are usually off by 0.1 eV for each of its atoms, and seldom by over 0.3. Alloys and other metal-rich compounds of Cr are left out in r²SCAN+U, and one of them might lower the mixture.", "Its opposed Cr moments are equal, as in an antiferromagnet, and it counts as ferrimagnetic only because no symmetry relates their sites. Spins are opposed in all of the Cr1–Cr2 pairs at 3.27 Å and in all at 3.38 Å.", "This is the lowest state found from 19 collinear starts. The list's distances and energies, per Cr, are from rougher runs with fewer k-points, on the structure relaxed from parallel spins. With the full k-points, and relaxed only where that promised a gain, this state lies 7.8 meV per Cr below parallel spins. Relaxing this order promised next to no gain, so its structure is the one to which the parallel start relaxed. The list leaves out further states, from −5.8 up.", "The electrons with a U may settle in several states, and this is the lowest that a search found in this cell."]}}